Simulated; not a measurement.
{"formula": "V4InSnC2", "space_group": "P-6m2", "property": "Mössbauer parameters", "of": {"nucleus": "119Sn"}, "method": {"name": "r²SCAN", "program": "dft", "known_error": "In our tests its isomer shifts missed 27 measured ones by 0.12 mm/s on average, and its splittings were typically a quarter off, and too large for tin(II)."}, "notes": ["The parameters are for atoms at rest. Velocities are for the γ ray of 23.87 keV. The splitting has the sign of eQVzz, for the excited level's tabulated quadrupole moment Q of −132 mb (Stone, IAEA, INDC(NDS)-0833, 2021).", "The hyperfine field rests on the calculated magnetic order, leaves out its orbital and dipolar parts, and isn't given as a value. At Sb in Pd₂MnSb it was 15% too large (Phys. Rev. C 13, OSTI 7362589).", "The isomer shift is against CaSnO₃ or SnO₂, from the density at the nucleus by a straight line that is fitted to the measured shifts of 27 sites. How well it ranks similar crystals hasn't been tested.", "Spin–orbit coupling is left out, which can move the gradients at and beside In and Sn. In our tests it moved some heavy elements' by next to nothing, and Bi's in Bi₂Se₃ by over half.", "The gradients are those of the magnetic state, whose order, uneven filling of the orbitals or slight distortion can give a site a gradient or an asymmetry that the structure's symmetry forbids.", "The remaining notes are on the crystal's structure and ground state.", "r²SCAN puts grey tin, the reference for Sn, about 0.1 eV per atom too far below white tin, the metal (against the real difference in Mehl et al., arXiv:2010.07168). So a metal's formation energy can be about 0.1 eV too high for each Sn atom, as our fit to measured intermetallics also finds, with a wide scatter. That changes its energy above the hull only where elemental Sn is a competing phase."], "caution": "The crystal's structure or ground state is in some doubt; see the notes after the results.", "values": {"sites": {"Sn": {"isomer_shift_mm_per_s": 1.93, "quadrupole_splitting_mm_per_s": 2.19, "Vzz_1e21_V_per_m2": -26.4, "asymmetry": 0.02, "Vzz_axis": "along c", "contact_hyperfine_field_T": null}}}, "structure": {"cell": {"a": 3.047, "c": 13.273}, "sites": [["V", "2g", 0, 0, 0.3307], ["V", "2h", "1/3", "2/3", 0.1748], ["In", "1a", 0, 0, 0], ["Sn", "1d", "1/3", "2/3", 0.5], ["C", "2i", "2/3", "1/3", 0.2517]], "relaxed_in": "r²SCAN", "starting_structure": "a calculated one from the Open Quantum Materials Database"}, "ground_state": {"method": "r²SCAN", "program": "dft", "energy_above_hull_meV_per_atom": 31, "magnetic_order": "antiferromagnetic", "kind_of_order_is_decided_in_this_method": false}, "notes_on_the_results": {"notes": ["At Sn the calculation gives a contact hyperfine field of size 4.6 T.", "By Löwdin's projections, Sn's valence shell holds 1.41 s and 2.90 p electrons, of which the p orbital along the axis of Vzz holds 1.22 electrons, and the two across it 0.84 each on average. These counts move charge from anions to cations, so they compare only between sites with like neighbours, and to about 0.03 electron. In our tests such counts followed large changes of a gradient, but not always those of about 10%. In a few test crystals an s electron was worth about +3.6 mm/s of shift, and a p electron −0.4.", "The remaining notes are on the crystal's structure and ground state.", "The magnetic order is undecided, since the lowest states are too close to rank with confidence. DFT often gives a metal weak moments that the real one lacks, so this one's may not be real."]}, "run_times": {"this_property": ["r²SCAN single point with electric field gradients, 2 runs (16 atoms, spin-polarised): 77 s (512 k-points) and 2.2 min (1,152 k-points) on 16 vCPUs (AMD EPYC).", "r²SCAN single point (16 atoms, 512 k-points, spin-polarised): 1.8 min on 16 vCPUs (AMD EPYC).", "Together these used 84 vCPU-minutes."]}}